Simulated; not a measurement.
{"formula": "SrAg2SiS4", "space_group": "I222", "property": "point defect", "of": {"defect": "P on Si's site"}, "method": {"name": "r²SCAN supercell at one k-point, searched from several starting structures in PBEsol, corrected for its size, and set against HSE06's band edges", "program": "VASP 6.6.1, with our DFT code for the band edges and the permittivity, and pydefect 0.10.1 for the correction"}, "notes": ["Charges from +1 to −1 were calculated, in a supercell of 48 atoms whose images lie 10.2 Å apart. There, at one mean-value k-point, away from Γ, VASP relaxed eleven defect structures with PBEsol, and then, with r²SCAN, the best at each charge that the defect held. A relaxation stops, often at its first step in the second functional, once it is predicted to gain under 4 meV more in the first or 8 meV in the second, and that gain is counted. One that runs out of steps may have up to 50 meV left. The size correction (after Kumagai and Oba) uses a static permittivity of 10.4 to 14.7 by axis.", "Only the nearest neighbours are listed, so longer bonds may be left out.", "The remaining notes are on the crystal's structure and ground state.", "r²SCAN puts Cu's and Ag's filled d levels too high, so such a compound's gap is typically 0.6 to 1.1 eV too narrow, and can close."], "caution": "Some of these results are doubtful; see the notes after them.", "structure": {"cell": {"a": 6.747, "b": 6.841, "c": 7.626}, "sites": [["Ag", "4i", 0, 0, 0.2966], ["Sr", "2b", 0.5, 0, 0], ["Si", "2d", 0, 0.5, 0], ["S", "8k", 0.1827, 0.3164, 0.8422]], "relaxed_in": "r²SCAN", "starting_structure": "a calculated one, made by putting other elements into a structure from the Materials Project or the Crystallography Open Database and relaxing it with the learned potential PET-OMat"}, "values": {"host_band_gap_eV": 1.71, "stable_charges": [1, -1], "further_charges_may_be_stable": true, "transition_levels": [{"charges": "+1/-1", "above_valence_band_eV": 0.94, "below_conduction_band_eV": 0.77}], "formation_energy_with_fermi_level_at_valence_band_top_eV": {"+1": 0.54, "-1": 2.41}, "formation_energy_with_fermi_level_in_mid_gap_eV": 1.39, "growth_for_these_energies": {"favours_the_defect": "most", "chemical_potentials_from_elements_at_0_K_eV": {"P": -1.0, "Si": -2.14}, "in_equilibrium_with": ["solid Ag₈SiS₆ from the Materials Project", "solid Sr₂SiS₄ from the Materials Project", "solid Sr₂P₂S₆ from the Materials Project"]}}, "ground_state": {"method": "r²SCAN", "program": "our DFT code", "energy_above_hull_meV_per_atom": 0, "magnetic_order": "none"}, "notes_on_the_results": {"notes": ["Aligned by the mean electrostatic potential, HSE06's valence-band top lies 0.43 eV below r²SCAN's, and its conduction-band bottom 0.15 eV above r²SCAN's, whose gap is 1.13 eV with the supercell's settings. Unless it is said below, a deep level stays put while those edges move, so its depth changes by that edge's shift.", "The level (+1/−1) takes more than one electron at once, but there the charge 0 lies 0.07 eV higher with its electron self-trapped (and its self-interaction taken out), so near that a negative U isn't shown.", "At a charge of +1, it has 4 S at 2.06 Å, where Si had 4 S at 2.13 Å. At a charge of −1, it has 3 S at 2.12 to 2.15 Å, where Si had 4 S at 2.13 Å (of which 1 S is now 2.91 Å away), and lies 0.5 Å off the site, and one Ag atom has moved 0.8 Å towards the defect's site.", "The following capture's numbers are only for information, and aren't settled, since one of its two states is never stable. At a charge of 0 the defect can capture a hole from the valence-band top, which frees 1.01 eV. The atoms then move, by 4.1 amu^½ Å in mass-weighted distance, and give 0.96 eV to phonons, so the emission peaks at 0.05 eV. Of that relaxation, 0.17 eV is the correction for the cell's size, mostly for the ions' polarisation beyond it. The motion and its forces are only those within the cell. By the forces that set off that motion, the phonons' mean energy is 28 meV, and so the Huang–Rhys factor is 34. That makes the band 0.39 eV wide at half its height in the cold, and 0.55 eV at 300 K. The two states' parabolas cross 0.00 eV up, which is the classical barrier to capture without light. Any error in HSE06's gap passes into these energies. This capture is at the level (+1/0), 1.01 eV above the valence-band top and 0.70 eV below the conduction-band bottom. That isn't among the levels above, since the state at a charge of 0 misses being stable by 0.07 eV where it comes nearest. In that state the electron traps itself. 28% of its orbital is on one S, with 25% on one P and 22% in all on three more S nearby. The first S's bond to P, of 2.06 Å, lengthens by 0.35 Å, its 2 bonds to Ag, of 2.57 to 2.80 Å, shorten by between 0.11 and 0.19 Å, and its 2 bonds to Sr, of 3.21 to 3.38 Å, shorten by between 0.11 and 0.29 Å. The S moves 0.34 Å relative to those neighbours.", "With the Fermi level at the valence-band top, the formation energy is 1.54 eV at a charge of 0. By these runs that charge is never stable."], "on_the_method": {"known_error": "Twenty donors' levels were 0.15 eV from measured ones on average, but the seven deeper than 0.1 eV were 0.4 off and the worst 1.4; formation energies were 0.5 eV off for Schottky and Frenkel pairs, nearly all in halides, and a like calculation of neutral oxygen vacancies was 0.8 eV off."}}, "run_times": {"this_property": ["Our DFT code, r²SCAN single point (8 atoms, 4×4×4 k-mesh): 5 s on 4 vCPUs (AMD EPYC).", "Our DFT code, HSE06 single point (8 atoms, 96 k-points): 4.3 min on 16 vCPUs (AMD EPYC).", "Our DFT code, r²SCAN single point with band energies (8 atoms, 108 k-points, bands at 4 k-points): 11 s on 4 vCPUs (AMD EPYC).", "Our DFT code, r²SCAN DFPT Γ-point phonons, permittivity and Born charges with their ground state (8 atoms, 96 k-points, further k-points of its own for the field's response): 96 s on 4 vCPUs (Intel Xeon Platinum 8488C).", "pydefect, finite-size charge corrections, 14 runs: 2 to 3 s each on 4 vCPUs (AMD EPYC), summing to 37 s.", "Its runs, timed or not, include those on the perfect crystal, and any on an element, but not those behind its hull of competing phases."]}}